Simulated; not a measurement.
{"formula": "NaSc(SeO3)2", "space_group": "Pnma", "property": "relaxed structure and ground state", "method": {"name": "r²SCAN", "program": "dft", "in_general": "The crystal is relaxed with density functional theory in a plane-wave PAW code, using r²SCAN, a meta-GGA functional, with spin. DFT starts from a learned potential's guess (PET-MAD or PET-OMat) where that lies near the starting structure, and from the starting structure too where the guess goes far. A few collinear magnetic orders are tried wherever a moment survives, and the relaxation keeps the starting symmetry unless such an order lowers it. All this is at 0 K, for perfectly ordered crystals, without zero-point energy, spin–orbit coupling, a Hubbard U or long-range dispersion forces."}, "structure": {"cell": {"a": 12.793, "b": 5.497, "c": 8.149}, "sites": [["Na", "4c", 0.1073, 0.25, 0.0129], ["Sc", "4c", 0.4008, 0.25, 0.2008], ["Se", "4c", 0.2081, 0.25, 0.4952], ["Se", "4c", 0.4293, 0.25, 0.7826], ["O", "4c", 0.336, 0.25, 0.4383], ["O", "4c", 0.476, 0.25, 0.9766], ["O", "8d", 0.0037, 0.5131, 0.1974], ["O", "8d", 0.2102, 0.0079, 0.625]], "relaxed_in": "r²SCAN", "starting_structure": "a measured one from the Crystallography Open Database", "before_relaxation": {"space_group": "Pnma", "cell": {"a": 12.807, "b": 5.465, "c": 8.141}, "sites": [["Na", "4c", 0.1139, 0.25, 0.0119], ["Sc", "4c", 0.4001, 0.25, 0.1999], ["Se", "4c", 0.2076, 0.25, 0.4948], ["Se", "4c", 0.4312, 0.25, 0.7818], ["O", "4c", 0.3338, 0.25, 0.4359], ["O", "4c", 0.4751, 0.25, 0.9762], ["O", "8d", 0.0029, 0.5123, 0.1993], ["O", "8d", 0.2102, 0.0089, 0.6233]]}}, "values": {"volume_Å3_per_atom": 14.33, "density_g_per_cm3": 3.73, "formation_energy_eV_per_atom": -1.862, "cohesive_energy_eV_per_atom": 4.58, "band_gap_eV": 4.32, "least_direct_gap_eV": 4.37, "magnetic_order": "none"}, "measured": ["Measured at 298 K: a = 12.807 Å, b = 5.465 Å and c = 8.141 Å (Song and Ok, Inorganic Chemistry, 2015; COD 4342919). The relaxed volume is 0.6% larger. In the measured cell, the relaxed fractional coordinates put every atom within 0.09 Å of its measured place."], "notes_on_the_results": {"notes": ["Relaxed NaSc(SeO₃)₂: space group Pnma, 40 atoms in the primitive cell, 14.33 Å³ per atom, 3.73 g/cm³", "Neighbours: Na has 8 O at 2.47 to 2.91 Å. Sc has 6 O at 2.06 to 2.12 Å [ScO₆ octahedron, angles 83 to 94°]. Se1 and Se2 have 3 O at 1.69 to 1.71 Å [SeO₃ trigonal pyramid]. O1 has 1 Se at 1.70 Å, 1 Sc at 2.11 Å (Se–O–Sc 129°) and 2 Na at 2.91 Å. O2 has 1 Se at 1.69 Å and 1 Sc at 2.06 Å (Se–O–Sc 131°). O3 has 1 Se at 1.71 Å, 1 Sc at 2.12 Å (Se–O–Sc 132°) and 2 Na at 2.47 and 2.58 Å. O4 has 1 Se at 1.70 Å, 1 Sc at 2.10 Å (Se–O–Sc 134°) and 1 Na at 2.88 Å. The shortest Na–Sc distance is 3.53 Å and Na–Na 3.89 Å.", "Formation energy: −1.862 eV per atom, from bcc Na (space group Im-3m), hcp Sc (space group P6_3/mmc, ferromagnetic in r²SCAN, unlike the real metal; the moments lower it by about 40 meV per atom), trigonal Se (space group P3_121) and O₂ molecules.", "Magnetism: no moments survive from a start with parallel spins.", "Band gap (r²SCAN): 4.32 eV, indirect, from Γ to the zone-boundary point k = (0, 0, 0.5). The least direct gap is 4.37 eV, at Γ. Here k is in the reciprocal axes of the conventional cell."]}, "run_times": {"this_calculation": ["The learned potential PET-MAD, first guess at the structure, which DFT may not use (40 atoms): 17 s on 4 vCPUs (AMD EPYC).", "r²SCAN single point, 2 runs (40 atoms): 11 s (105 k-points) and 19 s (24 k-points, spin-polarised) on 16 vCPUs (AMD EPYC).", "r²SCAN relaxation (40 atoms, 24 k-points, 5 steps): 22 s on 16 vCPUs (AMD EPYC).", "r²SCAN single point with band energies, 3 runs (40 atoms, 24 k-points): from 11 s (bands at 13 k-points) to 24 s (bands at 59 k-points) on 16 vCPUs (AMD EPYC), summing to 51 s.", "Together these used 29 vCPU-minutes."]}}